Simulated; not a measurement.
{"series": "Permittivity and gap: rutile TiO₂ with n times 1 Sr for Ti and 2 F for O, in the lowest arrangement found, stress-free", "what_changes": "the share", "about": "These values are gathered from the members' own records, and the series may have further members that aren't given here. A pair of members is compared in the methods that have both. The methods disagree on it if two put it in opposite orders, each by more than any stated margin, and it's otherwise too close to tell if one is within that margin. Signs are counted likewise. A percentage is null where the mean size is within the margin. Agreement between methods doesn't show that they're right.", "quantities": [{"quantity": "1000 over the mean static permittivity", "methods_and_checks": [{"for": ["n = 0"], "about": "DFT in VASP at 0 K, in small ordered cells, from structures that the learned potential PET-MAD proposed. Each functional has its own relaxations. A ferroelectric cell's permittivity is that of one frozen domain. So a dopant or strain that makes it more polar can lower it here, and yet raise it at room temperature, by bringing the Curie point nearer. No such permittivity has a check against measurements. Of the checks against measurements that bear on such cells, r²SCAN+rVV10 passed 1 and missed 2, as the members' records say. Undoped rutile TiO₂ is much too soft here. Its permittivity in r²SCAN+rVV10 is about 270 along a and 440 along c, against a measured 90 and 167 at room temperature, and 115 and 251 at 4 K (Samara and Peercy). So it probably turns polar too readily with strain or dopants. In PBEsol even the stress-free crystal distorts, by its vibration at (½, ½, ¼), which the real one doesn't."}, {"for": ["n = 1 in 16 formula units, Ti₁₅SrO₃₀F₂", "n = 1 in 8 formula units, Ti₇SrO₁₄F₂"], "about": "DFT in VASP at 0 K, in small ordered cells, from structures that the learned potential PET-MAD proposed. Each functional has its own relaxations. A ferroelectric cell's permittivity is that of one frozen domain. So a dopant or strain that makes it more polar can lower it here, and yet raise it at room temperature, by bringing the Curie point nearer. No such permittivity has a check against measurements. Of the checks against measurements that bear on such cells, r²SCAN+rVV10 passed 1 and missed 3, as the members' records say. It missed the check of changes with doping and alloying. A doped cell is one arrangement in one shape of cell, either of which can decide the sign of a change. Undoped rutile TiO₂ is much too soft here. Its permittivity in r²SCAN+rVV10 is about 270 along a and 440 along c, against a measured 90 and 167 at room temperature, and 115 and 251 at 4 K (Samara and Peercy). So it probably turns polar too readily with strain or dopants. In PBEsol even the stress-free crystal distorts, by its vibration at (½, ½, ¼), which the real one doesn't."}], "members": [{"member": "n = 0", "note": "Its own record lists a doubt.", "r²SCAN+rVV10": 3.1, "PBEsol": 2.1, "LDA": 4.1}, {"member": "n = 1 in 16 formula units, Ti₁₅SrO₃₀F₂", "note": "By formal charges, its ions' shifts give a polarisation in µC/cm² of 6.4 in r²SCAN+rVV10, 11.1 in PBEsol and 6.9 in the LDA. Its own record lists a doubt.", "r²SCAN+rVV10": 2.9, "PBEsol": 6.2, "LDA": 4.4}, {"member": "n = 1 in 8 formula units, Ti₇SrO₁₄F₂", "note": "By formal charges, its ions' shifts give a polarisation in µC/cm² of 4.9 in r²SCAN+rVV10, 4.7 in PBEsol and 4.4 in the LDA. Its own record lists a doubt.", "r²SCAN+rVV10": 29.6, "PBEsol": 28.1, "LDA": 31.1}], "agreement": {"margin": 0.4, "all methods": {"on_each_member's_sign": {"agree": 3, "disagree": 0}, "on_each_pair's_order": {"agree": 2, "disagree": 0, "too_close_to_tell": 1}}, "PBEsol against r²SCAN+rVV10": {"on_each_member's_sign": {"agree": 3, "disagree": 0}, "on_each_pair's_order": {"agree": 2, "disagree": 0, "too_close_to_tell": 1}, "mean_difference": 0.267, "mean_absolute_difference_as_percent_of_the_mean_size": 16.3, "mean_absolute_difference_in_changes_between_members_as_percent_of_their_mean_size": 18.0}, "LDA against r²SCAN+rVV10": {"on_each_member's_sign": {"agree": 3, "disagree": 0}, "on_each_pair's_order": {"agree": 2, "disagree": 0, "too_close_to_tell": 1}, "mean_difference": 1.33, "mean_absolute_difference_as_percent_of_the_mean_size": 11.2, "mean_absolute_difference_in_changes_between_members_as_percent_of_their_mean_size": 1.9}}}, {"quantity": "the permittivity between fields of ±1 MV/cm along the most polarisable axis", "methods_and_checks": [{"for": ["n = 0"], "about": "DFT in VASP at 0 K, in small ordered cells, from structures that the learned potential PET-MAD proposed. Each functional has its own relaxations. Of the checks against measurements that bear on such cells, r²SCAN+rVV10 passed none and missed 1, as the members' records say."}, {"for": ["n = 1 in 16 formula units, Ti₁₅SrO₃₀F₂", "n = 1 in 8 formula units, Ti₇SrO₁₄F₂"], "about": "DFT in VASP at 0 K, in small ordered cells, from structures that the learned potential PET-MAD proposed. Each functional has its own relaxations. Of the checks against measurements that bear on such cells, r²SCAN+rVV10 passed none and missed 1, as the members' records say. A doped cell is one arrangement in one shape of cell, either of which can decide the sign of a change."}], "members": [{"member": "n = 0", "note": "Its own record lists a doubt.", "r²SCAN+rVV10": 304.0, "PBEsol": 415.0, "LDA": 272.0}, {"member": "n = 1 in 16 formula units, Ti₁₅SrO₃₀F₂", "note": "Its own record lists a doubt.", "r²SCAN+rVV10": 232.0, "PBEsol": 317.0, "LDA": 249.0}, {"member": "n = 1 in 8 formula units, Ti₇SrO₁₄F₂", "note": "Its own record lists a doubt.", "r²SCAN+rVV10": 35.3, "PBEsol": 37.0, "LDA": 33.4}], "agreement": {"margin": 8.2, "all methods": {"on_each_member's_sign": {"agree": 3, "disagree": 0}, "on_each_pair's_order": {"agree": 3, "disagree": 0}}, "PBEsol against r²SCAN+rVV10": {"on_each_member's_sign": {"agree": 3, "disagree": 0}, "on_each_pair's_order": {"agree": 3, "disagree": 0}, "mean_difference": 65.9, "mean_absolute_difference_as_percent_of_the_mean_size": 34.6, "mean_absolute_difference_in_changes_between_members_as_percent_of_their_mean_size": 40.7}, "LDA against r²SCAN+rVV10": {"on_each_member's_sign": {"agree": 3, "disagree": 0}, "on_each_pair's_order": {"agree": 3, "disagree": 0}, "mean_difference": -5.63, "mean_absolute_difference_as_percent_of_the_mean_size": 8.9, "mean_absolute_difference_in_changes_between_members_as_percent_of_their_mean_size": 18.2}}}, {"quantity": "the gap, in eV", "methods_and_checks": [{"for": ["n = 0"], "about": "DFT in VASP at 0 K, in small ordered cells, from structures that the learned potential PET-MAD proposed. Each functional has its own relaxations, but for the hybrids and any G₀W₀, which are on the r²SCAN+rVV10 structures. Of the checks against measurements that bear on such cells, HSE06 passed 1 and missed none, as the members' records say."}, {"for": ["n = 1 in 16 formula units, Ti₁₅SrO₃₀F₂", "n = 1 in 8 formula units, Ti₇SrO₁₄F₂"], "about": "DFT in VASP at 0 K, in small ordered cells, from structures that the learned potential PET-MAD proposed. Each functional has its own relaxations, but for the hybrids and any G₀W₀, which are on the r²SCAN+rVV10 structures. Of the checks against measurements that bear on such cells, HSE06 passed 1 and missed none, as the members' records say. A doped cell is one arrangement in one shape of cell, either of which can decide the sign of a change."}], "members": [{"member": "n = 0", "note": "Its own record lists a doubt.", "r²SCAN+rVV10": 2.21, "PBEsol": 1.87, "LDA": 1.84, "HSE06": 3.4, "dielectric-dependent hybrid": 3.0, "G₀W₀": 3.56}, {"member": "n = 1 in 16 formula units, Ti₁₅SrO₃₀F₂", "note": "Its own record lists a doubt.", "r²SCAN+rVV10": 2.33, "PBEsol": 2.03, "LDA": 1.91, "HSE06": 3.5, "dielectric-dependent hybrid": 3.29}, {"member": "n = 1 in 8 formula units, Ti₇SrO₁₄F₂", "note": "Its own record lists a doubt.", "r²SCAN+rVV10": 2.98, "PBEsol": 2.63, "LDA": 2.61, "HSE06": 4.2, "dielectric-dependent hybrid": 4.3}], "agreement": {"margin": 0.02, "all methods": {"on_each_member's_sign": {"agree": 3, "disagree": 0}, "on_each_pair's_order": {"agree": 3, "disagree": 0}}, "PBEsol against r²SCAN+rVV10": {"on_each_member's_sign": {"agree": 3, "disagree": 0}, "on_each_pair's_order": {"agree": 3, "disagree": 0}, "mean_difference": -0.33, "mean_absolute_difference_as_percent_of_the_mean_size": 13.2, "mean_absolute_difference_in_changes_between_members_as_percent_of_their_mean_size": 6.5}, "LDA against r²SCAN+rVV10": {"on_each_member's_sign": {"agree": 3, "disagree": 0}, "on_each_pair's_order": {"agree": 3, "disagree": 0}, "mean_difference": -0.387, "mean_absolute_difference_as_percent_of_the_mean_size": 15.4, "mean_absolute_difference_in_changes_between_members_as_percent_of_their_mean_size": 6.5}, "HSE06 against r²SCAN+rVV10": {"on_each_member's_sign": {"agree": 3, "disagree": 0}, "on_each_pair's_order": {"agree": 3, "disagree": 0}, "mean_difference": 1.19, "mean_absolute_difference_as_percent_of_the_mean_size": 47.6, "mean_absolute_difference_in_changes_between_members_as_percent_of_their_mean_size": 6.5}, "dielectric-dependent hybrid against r²SCAN+rVV10": {"on_each_member's_sign": {"agree": 3, "disagree": 0}, "on_each_pair's_order": {"agree": 3, "disagree": 0}, "mean_difference": 1.02, "mean_absolute_difference_as_percent_of_the_mean_size": 40.8, "mean_absolute_difference_in_changes_between_members_as_percent_of_their_mean_size": 68.8}}}]}